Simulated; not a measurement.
{"formula": "K2SnAsH", "space_group": "P2_1/m", "property": "spin–orbit splittings at the band edges", "method": {"name": "r²SCAN with spin–orbit coupling", "program": "dft", "known_error": "In our tests on 11 semiconductors with no atom heavier than tellurium, r²SCAN's split-off energies were typically 5% under the measured ones (in Carrier and Wei, arXiv:cond-mat/0403409), while its gaps are usually too narrow, and its spin splittings have had only one test against measurement (Sakano et al., arXiv:1205.3005)."}, "notes": ["The bands, and so the gap, were made self-consistent with spin–orbit coupling, with no atom moved.", "The crystal has an inversion, which with time reversal keeps every level twofold, so no band's spins are split.", "Coordinates of k are in the reciprocal axes of the conventional cell."], "caution": "The crystal's structure or ground state is in some doubt; see the notes after the results.", "structure": {"cell": {"a": 6.665, "b": 4.111, "c": 10.526, "beta": 102.64}, "sites": [["K", "2e", 0.202, 0.25, 0.3999], ["K", "2e", 0.7175, 0.25, 0.9407], ["Sn", "2e", 0.681, 0.25, 0.3088], ["As", "2e", 0.1602, 0.25, 0.8022], ["H", "2e", 0.4174, 0.25, 0.2066]], "relaxed_in": "r²SCAN+rVV10", "starting_structure": "a calculated one from the Alexandria database"}, "values": {"r²SCAN_gap_without_the_coupling_eV": 0.92, "r²SCAN_gap_with_the_coupling_eV": 0.91, "valence_top_at": "zone-boundary point k = (0.5, 0, −0.5)", "conduction_bottom_at": "near k = (0.44, 0, −0.54)", "valence_spin_splitting_meV": 0, "valence_spin_splitting_coefficient_α_eV_Å": 0, "conduction_spin_splitting_meV": 0, "conduction_spin_splitting_coefficient_α_eV_Å": 0}, "ground_state": {"method": "r²SCAN+rVV10", "program": "dft", "energy_above_hull_meV_per_atom": 0, "magnetic_order": "none"}, "notes_on_the_results": {"notes": ["Without the coupling, neither edge is a threefold level that lies clear of the other bands, so no split-off energy is given.", "The remaining notes are on the crystal's structure and ground state.", "At its size, the gap in r²SCAN+rVV10 is typically 20 to 40% too narrow, by our tests, and can be under half the real one."]}, "run_times": {"this_property": ["r²SCAN single point, 2 runs (10 atoms): 5 s (36 k-points) and 12 s (144 k-points) on 4 vCPUs (AMD EPYC).", "r²SCAN single point with band energies (10 atoms, 36 k-points, bands at 94 k-points): 9 s on 16 vCPUs (AMD EPYC).", "r²SCAN single point with band energies, 2 runs (10 atoms, 36 k-points): 9 s (bands at 25 k-points) and 14 s (bands at 22 k-points) on 4 vCPUs (AMD EPYC).", "r²SCAN+SOC single point with band energies (10 atoms, 36 k-points, with a search for the band edges over many further k-points): 10 s on 16 vCPUs (AMD EPYC).", "Together these used 7.7 vCPU-minutes."]}}